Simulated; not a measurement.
{"formula": "CaMgSi", "space_group": "Pnma", "property": "sound speeds, the Debye temperature, and rough estimates of the thermal conductivity", "method": {"name": "Christoffel's equation for sound, starting from the crystal as relaxed in OFR2", "program": "VASP 6.6.1", "run_in": "OFR2", "by_quantity": ["Debye temperature, longitudinal speed of sound, transverse speed of sound: OFR2, from the elastic constants"], "in_general": "The elastic constants, from strained cells in the ground state's own method, give the speeds and the Debye temperature. Cahill's model gives the conductivity of a glass, and Slack's formula a rough one for the crystal, with no scattering calculated and the anharmonicity guessed from Poisson's ratio. In our test on 51 measured crystals, with r²SCAN's elastic constants, Slack's was typically off by a factor of 2.6, either way. The ground state's own program gives the stresses. Our own scripts fit the elastic constants to them, and apply the published formulas."}, "values": {"longitudinal_sound_speed_of_a_polycrystal_in_km/s": 7.04, "shear_sound_speed_of_a_polycrystal_in_km/s": 4.38, "Debye_mean_of_the_sound_speeds_in_km/s": 4.82, "highest_sound_speed_in_any_direction_in_km/s": 7.46, "lowest_sound_speed_in_any_direction_in_km/s": 3.89, "acoustic_impedance_of_a_polycrystal_in_MRayl": 16.1, "Debye_temperature_from_the_elastic_constants_in_K": 509, "least_lattice_thermal_conductivity_at_300_K_by_Cahill's_model_in_W/(m_K)": 0.95, "lattice_thermal_conductivity_at_300_K_by_Slack's_formula_in_W/(m_K)": null}, "structure": {"cell": {"a": 7.414, "b": 4.39, "c": 8.244}, "sites": [["Ca", "4c", 0.0196, 0.25, 0.1802], ["Mg", "4c", 0.1435, 0.25, 0.5629], ["Si", "4c", 0.2701, 0.25, 0.884]], "relaxed_in": "OFR2", "starting_structure": "a measured one from the Crystallography Open Database"}, "notes_on_the_results": {"notes": ["Sound, from the elastic constants by VASP's OFR2: in a polycrystal 7.04 km/s lengthwise and 4.38 in shear, from a bulk modulus of 54.6 GPa, a shear modulus of 44.0 GPa and a density of 2.29 g/cm³. Its acoustic impedance is 16.1 MRayl.", "The three waves' speeds in km/s are 7.11, 4.44 and 4.27 along a; 7.24, 4.80 and 4.44 along b; 6.45, 4.80 and 4.27 along c. Over all directions they range from 3.89 to 7.46.", "Debye temperature: 509 K, from a mean speed of 4.82 km/s, which is over the single crystal's directions and weights the slowest waves most.", "Cahill's model gives 0.95 W/(m K) at 300 K for the conductivity that its lattice would have as a glass, which is roughly the least that it could have.", "In OFR2 it is a metal, whose electrons carry and scatter heat, so Slack's estimate is left out."]}, "run_times": {"this_calculation": ["The learned potential PET-OMat, finite-difference Hessian to precondition DFT's relaxation, 6 runs (12 atoms): 9 to 10 s each on 4 vCPUs (Intel Xeon), summing to 55 s.", "VASP, OFR2 relaxation in a fixed cell for the elastic constants, 6 runs (12 atoms, 728 k-points, 3 steps): 19 to 58 min each on 32 vCPUs (AMD EPYC), summing to 3.2 h.", "Together these used 103 vCPU-hours."]}}